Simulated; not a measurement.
{"formula": "Sr2SnGeTe5", "space_group": "Cmc2_1", "property": "relaxed structure and formation energy", "method": {"name": "r²SCAN+rVV10", "program": "dft"}, "notes": ["A learned potential took the relaxation's first steps, and DFT finished it. No distortion of lower symmetry was looked for, except any that an order of spins or orbitals brings, so the crystal may be unstable against one.", "The values with spin–orbit coupling rest on a further run, with no atom moved. All the others leave it out.", "The hull is built from a list of measured and predicted phases of these elements, in the same method. Most of those were relaxed by a learned potential and then loosely by DFT, which in a few left the potential's cell as it was.", "The states at the Fermi level are averaged over about 0.1 eV.", "A label such as Sr1 counts that element's sites, in the structure's order.", "Our list of phases has no other structure of this formula, so none was compared."], "structure": {"cell": {"a": 4.445, "b": 20.083, "c": 13.377}, "sites": [["Sr", "4a", 0, 0.1185, 0], ["Sr", "4a", 0, 0.1227, 0.3603], ["Sn", "4a", 0, 0.2102, 0.6538], ["Ge", "4a", 0, 0.434, 0.2469], ["Te", "4a", 0, 0.0418, 0.6378], ["Te", "4a", 0, 0.2886, 0.999], ["Te", "4a", 0, 0.315, 0.3249], ["Te", "4a", 0, 0.3554, 0.6782], ["Te", "4a", 0, 0.4989, 0.9127]], "relaxed_in": "r²SCAN+rVV10", "before_relaxation": {"source": "a calculated one from the Alexandria database", "space_group": "Cmc2_1", "cell": {"a": 4.472, "b": 20.541, "c": 13.372}, "sites": [["Sr", "4a", 0, 0.1168, 0], ["Sr", "4a", 0, 0.1222, 0.3636], ["Sn", "4a", 0, 0.2124, 0.6518], ["Ge", "4a", 0, 0.4327, 0.2396], ["Te", "4a", 0, 0.0449, 0.6236], ["Te", "4a", 0, 0.284, 0.9936], ["Te", "4a", 0, 0.3149, 0.3228], ["Te", "4a", 0, 0.3556, 0.6793], ["Te", "4a", 0, 0.4999, 0.909]]}}, "values": {"formation_energy_eV_per_atom": -0.968, "energy_above_hull_meV_per_atom": 28, "cohesive_energy_eV_per_atom": 3.63, "band_gap_eV": 0.0, "states_at_fermi_level_per_eV_per_atom": 0.12, "unenhanced_sommerfeld_coefficient_mJ_per_K2_per_mol_of_atoms": 0.28, "density_g_per_cm3": 5.59, "volume_Å3_per_atom": 33.17, "magnetic_order": "none", "formation_energy_with_spin_orbit_eV_per_atom": -0.962, "band_gap_with_spin_orbit_eV": 0.0, "states_at_fermi_level_with_spin_orbit_per_eV_per_atom": 0.11, "dimensions_of_bonding": 3, "is_polar": true, "nearest_neighbours_Å": {"Ge–Te": 2.59, "Sn–Te": 2.93, "Sr–Te": 3.3}, "neighbours": {"Sr1": "8 Te at 3.30 to 3.71 Å", "Sr2": "8 Te (6 at 3.33 to 3.40 and 2 at 3.89 to 4.05 Å) [1 more Te at 4.45 Å]", "Sn": "6 Te at 2.93 to 3.39 Å [SnTe₆ octahedron, uneven bonds, angles 84 to 94°]", "Ge": "4 Te (1 at 2.59, 1 at 2.61 and 2 at 2.70 Å) [GeTe₄ tetrahedron, angles 98 to 112°]", "Te1": "2 Ge at 2.70 Å (111° apart), 1 Sn at 3.39 Å and 2 Sr at 3.71 and 4.05 Å", "Te2": "2 Sn at 3.04 Å (94° apart) and 3 Sr (2 at 3.40 and 1 at 3.42 Å)", "Te3": "1 Ge at 2.61 Å, 2 Sn at 3.23 Å and 3 Sr (2 at 3.49 and 1 at 3.89 Å)", "Te4": "1 Sn at 2.93 Å and 4 Sr (2 at 3.30 and 2 at 3.33 Å)", "Te5": "1 Ge at 2.59 Å and 4 Sr (2 at 3.38 and 2 at 3.47 Å)"}, "shortest_distances_of_other_pairs_Å": {"Sn–Ge": 3.86}, "lowest_mixture_of_other_formulas": [{"formula": "SnGeTe3", "space_group": "P-31m", "share_of_atoms": 0.556, "formation_energy_eV_per_atom": -0.161, "structure_is_from": "Alexandria"}, {"formula": "SrTe", "space_group": "Fm-3m", "share_of_atoms": 0.444, "formation_energy_eV_per_atom": -2.04, "structure_is_from": "the Materials Project"}], "energy_above_that_mixture_meV_per_atom": 28}, "notes_on_the_results": {"notes": ["Through its 8 Te, Sr1 shares faces with 3 Sr, edges with 3 Sr, 3 Sn and 2 Ge, and corners with 4 Sr, 3 Sn and 2 Ge. Through its 8 Te, Sr2 shares faces with 3 Sr and 1 Sn, edges with 3 Sr and 2 Sn, and corners with 4 Sr, 2 Sn and 5 Ge. Through its 6 Te, Sn shares a face with 1 Sr, edges with 5 Sr, 2 Sn and 2 Ge, and corners with 5 Sr. Through its 4 Te, Ge shares edges with 2 Sr and 2 Sn, and corners with 7 Sr and 2 Ge (Ge–Te–Ge 111°).", "The formation energy is relative to fcc Sr (ferromagnetic in r²SCAN+rVV10, unlike the real metal; the moments lower that metal by about 8 meV per Sr atom), grey Sn, diamond Ge and trigonal Te.", "No moments survive from a start with parallel spins.", "It has no gap, as the valence and conduction bands overlap, by at least 0.62 eV.", "With spin–orbit coupling it has no gap, as the valence and conduction bands overlap by at least 0.60 eV. Without it there is none, as they overlap by at least 0.62 eV. The two overlaps come from different k-points, so a change in them needn't all be the coupling's."], "on_the_method": {"known_error": "On compounds with a large volume per atom in our tests, it missed measured formation enthalpies by 0.06 eV per atom and volumes by 1.7% on average. Its competing phases and elements may have used any of our builds. Put on one zero, their energies agreed within 0.13 meV per atom in nine of ten, but about one magnetic run in fifty ended in another state."}}, "run_times": {"relaxation_and_ground_state": ["The learned potential PET-MAD, first guess at the structure, which DFT may not use (18 atoms): 10 s on 4 vCPUs (Intel Xeon).", "r²SCAN+rVV10 single point (18 atoms, 20 k-points, spin-polarised): 65 s on 4 vCPUs (AMD EPYC).", "r²SCAN+rVV10 single point, 3 runs (18 atoms): from 13 s (81 k-points, light settings) to 25 s (81 k-points, spin-polarised, light settings) on 16 vCPUs (AMD EPYC), summing to 62 s.", "r²SCAN+rVV10 relaxation (18 atoms, 81 k-points, 7 steps): 66 s on 16 vCPUs (AMD EPYC).", "r²SCAN+rVV10 single point with band energies, 2 runs (18 atoms, 80 k-points): 29 s (bands at 13 k-points) and 59 s (bands at 100 k-points) on 16 vCPUs (AMD EPYC).", "r²SCAN+rVV10 single point with density of states (18 atoms, 60 k-points, 480-point k-mesh for the density of states): 50 s on 16 vCPUs (AMD EPYC).", "r²SCAN+rVV10+SOC single point with density of states (18 atoms, 60 k-points, 480-point k-mesh for the density of states): 2.6 min on 16 vCPUs (AMD EPYC).", "r²SCAN+rVV10+SOC single point with band energies (18 atoms, 60 k-points, bands at 12 k-points): 76 s on 16 vCPUs (AMD EPYC).", "Together these used 2.3 vCPU-hours."]}}